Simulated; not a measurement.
{"formula": "La3YMg", "space_group": "C2/m", "property": "Bader charges", "method": {"name": "r²SCAN, with Bader's analysis of an all-electron density by linearised augmented plane waves (LAPW), on the structure that was relaxed by PAW", "program": "The DFT code, after a first analysis in the DFT code", "known_error": "LAPW is used since a first analysis by PAW showed a very flat density between the atoms. There a small change of the density can create, remove or multiply the electrons outside the atoms, and the DFT code warns that even a small error or strain can change an atom's charge by over 1 e. We give no figure for LAPW's own error, and these values are for one functional, one volume and one k-mesh, and for its default basis. A larger basis can still change or remove a faint maximum."}, "notes": ["Sites are numbered by element in the order of the structure's list, and are given only where an element's atoms differ by 0.05 e or more.", "A Bader charge is not an oxidation state: in a salt it's usually smaller, and in an alloy it also counts how the atoms share the space.", "Our own script averages the atoms' charges, and gives any maximum of the density on a bond between two like atoms of a non-metal or metalloid to those atoms.", "Electrons between the atoms, as in an electride, count as an atom's unless the density has a maximum there.", "The remaining notes are on the crystal's structure and ground state.", "r²SCAN can give a metal moments that are too large, or that the real one lacks, and can choose the wrong order."], "structure": {"cell": {"a": 20.388, "b": 3.836, "c": 9.086, "beta": 104.11}, "sites": [["La", "4i", 0.0082, 0, 0.2852], ["La", "4i", 0.1861, 0, 0.3754], ["La", "4i", 0.4008, 0, 0.9711], ["Y", "4i", 0.211, 0, 0.8344], ["Mg", "4i", 0.3953, 0, 0.4113]], "relaxed_in": "r²SCAN", "starting_structure": "a calculated one from the Alexandria database"}, "values": {"mean_charges_e": {"La": 0.14, "Y": 0.28, "Mg": -0.7}, "charges_of_unlike_sites_e": {"La1": 0.26, "La2": 0.07, "La3": 0.09}, "mean_basin_volumes_Å3": {"La": 36.5, "Y": 32.2, "Mg": 30.6}}, "ground_state": {"method": "r²SCAN", "program": "dft", "energy_above_hull_meV_per_atom": null, "magnetic_order": "ferrimagnetic"}, "notes_on_the_results": {"notes": ["LAPW finds no maxima of the density that belong to no atom, but a small change of the density could create some.", "A run by PAW on the same build, with a cutoff of 700 eV, has no electrons outside the atoms, and the same charges within 0.01 e.", "The LAPW run was spin-polarised, and its cell of 10 atoms ended with an absolute magnetisation of 4.61 μB, for the first analysis's 4.60. Its warning lost_moment compares with the moments that it began with."]}, "run_times": {"this_property": ["r²SCAN single point with Bader charges (10 atoms, 360 k-points, spin-polarised): 2.2 min on 16 vCPUs (AMD EPYC).", "r²SCAN all-electron LAPW single point with Bader charges (10 atoms, 360 k-points, spin-polarised): 18 min on 4 vCPUs (Intel Xeon).", "r²SCAN single point with Bader charges (10 atoms, 360 k-points, spin-polarised, 700 eV cutoff): 8.8 min on 4 vCPUs (Intel Xeon).", "Together these used 2.4 vCPU-hours."]}}